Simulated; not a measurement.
{"step": "MoO2Br2* + H* → MoO2Br* + HBr*", "face": "Mo(110)", "about": "Part of a network of reactions for the thermal atomic layer deposition of Mo on itself. The slab was cut from the crystal at rev-vdW-DF2's lattice (a = 3.149 Å), and is 6.7 Å thick, with its lowest 50% of atoms held. In rev-vdW-DF2's tests of this slab with Cl, CO and an adatom, a finer k-mesh than the energies' moved an energy of adsorption by up to 0.03 eV (1.5%), a wider cell (where the site was the same) by 0.02 eV (0.8%), and more held layers by 0.02 eV (0.9%), where the percentages are of those energies' mean size. ", "method": "Plane-wave PAW DFT in our DFT code. rev-vdW-DF2 made the structures and vibrations, from starts that learned potentials proposed, and r²SCAN+rVV10, optB88-vdW and RPBE are single points on those structures. optB88-vdW is close kin to rev-vdW-DF2, so their agreement shows little, and RPBE has no dispersion, so it binds large fragments too weakly. A star marks what is adsorbed. Each fragment is alone in its cell on a clean face, where a film that grows is crowded and rough. Energies are electronic, with no zero-point energy unless they say so. The slab is Mo64, with its lowest 32 atoms held, in a cell of 1.12 nm² by 22.5 Å, with a dipole correction. Its k-mesh is 2×2 shifted for structures and 3×3 for energies, which are extrapolated from a Gaussian smearing of 0.2 eV. Each energy had a search for lower electronic states. rev-vdW-DF2's also tested for a magnet, and the other methods have spin only where it found one. Wavenumbers are with the slab held still, so by the reduced mass the stretch of a bond to one of its atoms is too low, by up to about half where that atom is much the lighter. Reactants and products are each at their lowest found, and apart, from runs that aren't among those timed here. For a metal complex that any cycle doses, a whole silane, H2, O2, O3 and N2O, that is only among the forms in which it lands from the gas. Atoms count as bonded within 1.22 times the sum of their covalent radii plus 0.1 Å, and hollows of different stacking aren't told apart.", "search": "The learned potential PET-MAD began 36 scans and 80 guesses with the bonds half made, and refined the lowest. DFT tried 1 of the lowest paths, and a lower one may exist. Moves between sites and conformers are taken to be faster than the step. One calculator jumped between all these structures, which is the likely cause of any warning on its trajectory's energy.", "known_errors": ["Against 15 barriers of small molecules on Ru, Rh, Ir and NiAl, derived from measurements (three are those of functionals that match molecular beams, one of them RPBE), the mean absolute error was 0.41 eV (46% of the mean size) in rev-vdW-DF2, 0.50 (55%) in r²SCAN+rVV10, 0.35 (39%) in optB88-vdW and 0.16 (18%) in RPBE. On average rev-vdW-DF2 put the 7 from the gas 0.56 eV (77%) too low, the 5 splittings on the surface 0.29 eV (31%) too low and the 3 recombinations 0.28 eV (22%) too high. In rev-vdW-DF2, 29 differences between them of over 0.2 eV (0.87 on average) were 58% off, and 86% had the right sign. So rev-vdW-DF2 missed our pass mark (0.2 eV and 25%, with differences under 50% off and 85% right in sign). RPBE met it. Trends between faces are barely tested. No measured case had a halogen, a precursor or a large ligand, or was on Mo or a silicide.", "In all 26 whole reactions that were checked against tabulated enthalpies (of metal halides, carbonyls and RuO₄), all four methods put the way from the gaseous precursor to the film too far uphill, by a mean 1.6 to 1.9 eV a molecule (47% to 57% of the mean size). Their spread doesn't show this error, and how it's shared among the steps is unknown.", "A random 162 steps were searched again on PET-MAD alone, about three times as hard and from another seed. In rev-vdW-DF2 its top was over 0.1 eV lower (about 14% of a typical barrier) in 24, and that much higher in 11. Only 10 of the lower ones were converged saddles that lead to the products, and those were at most 0.5 eV lower.", "As a test of the program alone, VASP made r²SCAN+rVV10 single points on the same structures for 1099 steps of smaller fragments without spin. Its barriers differed from our DFT code's by a mean 0.004 eV (0.6% of their mean size), and by at most 0.03."], "outcome": "On the lowest proposed path DFT couldn't converge this step's saddle, so the barrier is only an estimate, which may be too high or too low. The top is no stationary point: DFT relaxed it with its reacting coordinates held where PET-MAD's path was highest, and with springs on any other bond within the adsorbate that was about to part. ", "reaction_energy_eV": {"rev-vdW-DF2": 2.36, "r²SCAN+rVV10": 2.54, "optB88-vdW": 2.32, "RPBE": 2.17, "range": "0.37 eV, 16% of their mean size (0.22 eV without RPBE)", "signs": "agree"}, "in_rev-vdW-DF2": {"apart": {"MoO2Br2*": "Mo to 4 Mo; Br to 3 Mo; Br to 2 Mo; O to 2 Mo; O to 3 Mo", "H*": "H to 3 Mo", "MoO2Br*": "Mo to 4 Mo; Br to 1 Mo; O to 3 Mo (×2)", "HBr*": "Br to 2 Mo"}, "at_the_top": {"bonds_to_the_slab_Å": {"Mo1–Mo(s)": [2.47, 2.48, 2.78, 2.83], "Br2–Mo(s)": [2.8, 2.83, 3.03], "Br3–Mo(s)": [2.65, 2.82, 2.94], "O4–Mo(s)": [2.1, 2.14, 2.15], "O5–Mo(s)": [2.12, 2.13, 2.19], "H6–Mo(s)": [2.07, 2.17]}, "own_bonds_Å": {"Mo1–Br2": 2.64, "Mo1–O4": 2.21, "Mo1–O5": 2.11, "Br3–H6": 1.57}, "bader_charge_e": -2.59, "bader_charges_e": {"Mo1": 0.65, "Br2": -0.52, "Br3": -0.35, "O4": -1.09, "O5": -1.11, "H6": -0.17}, "work_function_eV": {"clean": 4.84, "with_it": 4.32}, "d_band_centre_of_the_bonded_atoms_when_clean_eV": -0.21, "largest_move_of_a_slab_atom_Å": 0.14, "wavenumbers_cm-1": "498i 84i 39 87 97 103 110 145 186 224 296 317 323 371 412 450 468 1321"}}, "notes": ["In rev-vdW-DF2, r²SCAN+rVV10, optB88-vdW, RPBE the top lies below the reactants or the products, so the barrier is only the rise to the higher of those."], "run_times": ["a search for a fragment's poses with the learned potential PET-MAD (69 atoms): 492 s on 16 vCPUs (AMD EPYC).", "a search for a step's saddles with the learned potential PET-MAD (70 atoms): 1,899 s on 16 vCPUs (AMD EPYC).", "rev-vdW-DF2 search for a saddle and its ends in our DFT code, with the learned potential PET-MAD choosing the steps (70 atoms): 490 s on 16 vCPUs (AMD EPYC).", "rev-vdW-DF2 relaxation of a slab in our DFT code (64 atoms): 29 s on 16 vCPUs (AMD EPYC).", "rev-vdW-DF2 single point on a slab in our DFT code, with a search for lower electronic states, 3 runs (64 to 70 atoms): 19 to 378 s each on 16 vCPUs (AMD EPYC).", "r²SCAN+rVV10 single point on a slab in our DFT code, with a search for lower electronic states, 2 runs (64 to 70 atoms): 123 to 157 s each on 16 vCPUs (AMD EPYC).", "optB88-vdW single point on a slab in our DFT code, with a search for lower electronic states, 2 runs (64 to 70 atoms): 37 to 59 s each on 16 vCPUs (AMD EPYC).", "RPBE single point on a slab in our DFT code, with a search for lower electronic states, 2 runs (64 to 70 atoms): 32 to 40 s each on 16 vCPUs (AMD EPYC).", "rev-vdW-DF2 force constants of an adsorbate by finite differences in our DFT code (70 atoms): 551 s on 16 vCPUs (AMD EPYC)."]}